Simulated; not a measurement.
{"formula": "HfNi6Ge4", "space_group": "P-6m2", "property": "plasma frequency and Fermi velocity", "method": {"name": "r²SCAN", "program": "The DFT code and BoltzTraP2 26.3.1", "known_error": "In our tests on 28 metals, its plasma frequencies missed the measured ones by 13% in the median and were mostly too high, most of all in the magnets Fe and FeSn, at 1.7 and 2.6 times the measured."}, "notes": ["BoltzTraP2 interpolated the bands from 312 irreducible k-points. The sums over the Fermi surface are at 300 K, without spin–orbit coupling. The plasma frequency is Drude's, unscreened. All electrons are taken to have one mean free path λ, which isn't calculated. Correlations that make electrons heavier are left out."], "structure": {"cell": {"a": 6.747, "c": 3.617}, "sites": [["Hf", "1a", 0, 0, 0], ["Ni", "3j", 0.5358, 0.4642, 0], ["Ni", "3k", 0.2016, 0.7984, 0.5], ["Ge", "1c", "1/3", "2/3", 0], ["Ge", "3k", 0.8118, 0.1882, 0.5]], "relaxed_in": "r²SCAN", "starting_structure": "a calculated one from the Alexandria database"}, "values": {"plasma_frequency_eV": 2.87, "rms_fermi_velocity_1e5_m_per_s": 2.42, "resistivity_times_mean_free_path_1e-16_ohm_m2": 17.2, "lowest_plasma_frequency_eV": 2.77, "highest_plasma_frequency_eV": 3.07, "resistivity_times_mean_free_path_along_best_axis_1e-16_ohm_m2": 14.1, "resistivity_times_mean_free_path_along_worst_axis_1e-16_ohm_m2": 19.4}, "ground_state": {"method": "r²SCAN", "program": "dft", "energy_above_hull_meV_per_atom": 33, "magnetic_order": "none"}, "notes_on_the_results": {"notes": ["The plasma frequency is 2.77 eV in the ab plane and 3.07 along c, with a root mean square of 2.87. On their own k-mesh, these sums have 0.70 states per eV and atom at the Fermi level.", "The resistivity times λ is 19.4 × 10⁻¹⁶ Ω m² in the ab plane and 14.1 along c, with a harmonic mean of 17.2."]}, "run_times": {"this_property": ["r²SCAN single point with band energies (11 atoms, 396 k-points, bands at 56 k-points): 32 s on 4 vCPUs (AMD EPYC).", "r²SCAN single point with band energies, 4 runs (11 atoms, 396 k-points): from 16 s (bands at 140 k-points) to 32 s (bands at 320 k-points) on 16 vCPUs (AMD EPYC), summing to 1.7 min.", "BoltzTraP2, band interpolation and Boltzmann transport, 3 runs (11 atoms, 6 bands): from 4 s (56 irreducible k-points) to 6 s (312 irreducible k-points) on 4 vCPUs (AMD EPYC), summing to 16 s.", "Together these used 31 vCPU-minutes."]}}